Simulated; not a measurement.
{"formula": "Y4Au3Ga", "space_group": "Pmm2", "property": "electric field gradients and quadrupole couplings", "method": {"name": "r²SCAN", "program": "dft", "known_error": "These runs use's own PAW data, which differ from the ground state's."}, "notes": ["The gradients are for atoms at rest. Vzz is the tensor's principal value of largest size. A coupling is the size of eQVzz/h, for the isotope's tabulated quadrupole moment Q (Stone, IAEA, INDC(NDS)-0833, 2021). A site's number counts its element's sites in the structure's order.", "Spin–orbit coupling is left out, which can move the gradients at and beside Au. In our tests it moved some heavy elements' by next to nothing, and Bi's in Bi₂Se₃ by over half."], "caution": "Some of these results are doubtful; see the notes after them.", "structure": {"cell": {"a": 3.764, "b": 4.566, "c": 11.086}, "sites": [["Y", "1a", 0, 0, 0], ["Y", "1b", 0, 0.5, 0.2837], ["Y", "1c", 0.5, 0, 0.5014], ["Y", "1d", 0.5, 0.5, 0.7792], ["Au", "1a", 0, 0, 0.728], ["Au", "1b", 0, 0.5, 0.5542], ["Au", "1c", 0.5, 0, 0.2211], ["Ga", "1d", 0.5, 0.5, 0.0597]], "relaxed_in": "r²SCAN", "starting_structure": "a calculated one from the Alexandria database"}, "values": {"sites": {"Y1": {"Vzz_1e21_V_per_m2": 1.31, "asymmetry": 0.78}, "Y2": {"Vzz_1e21_V_per_m2": 1.52, "asymmetry": 0.74}, "Y3": {"Vzz_1e21_V_per_m2": 2.13, "asymmetry": 0.74}, "Y4": {"Vzz_1e21_V_per_m2": -1.82, "asymmetry": 0.58}, "Au1": {"Vzz_1e21_V_per_m2": 23.4, "asymmetry": 0.22, "Vzz_axis": "along a", "isotope": "197Au", "quadrupole_coupling_size_MHz": 310, "highest_NQR_line_MHz": 156}, "Au2": {"Vzz_1e21_V_per_m2": 22.5, "asymmetry": 0.23, "Vzz_axis": "along a", "isotope": "197Au", "quadrupole_coupling_size_MHz": 297, "highest_NQR_line_MHz": 150}, "Au3": {"Vzz_1e21_V_per_m2": 31.3, "asymmetry": 0.08, "Vzz_axis": "along a", "isotope": "197Au", "quadrupole_coupling_size_MHz": 413, "highest_NQR_line_MHz": 207}, "Ga": {"Vzz_1e21_V_per_m2": 5.5, "asymmetry": 0.2, "isotope": "69Ga", "quadrupole_coupling_size_MHz": 22.7, "highest_NQR_line_MHz": 11.4}}}, "ground_state": {"method": "r²SCAN", "program": "dft", "energy_above_hull_meV_per_atom": 26, "magnetic_order": "none"}, "notes_on_the_results": {"notes": ["By Löwdin's projections in the DFT code, Au1's d orbitals hold 9.57 electrons, and dxy + dx²−y² − (dxz + dyz)/2 − dz² is −0.03, with z along the axis of Vzz; Au2's d orbitals hold 9.56 electrons, and dxy + dx²−y² − (dxz + dyz)/2 − dz² is −0.03, with z along the axis of Vzz; Au3's d orbitals hold 9.54 electrons, and dxy + dx²−y² − (dxz + dyz)/2 − dz² is −0.03, with z along the axis of Vzz. These counts move charge from anions to cations, so they compare only between sites with like neighbours, and to about 0.03 electron. A positive imbalance makes Vzz more positive, but uneven p orbitals, which aren't counted, often outweigh it.", "The gradient at Au1, Au2 and Au3 is less sure than the known error says. Those of linear gold(I) were 11 to 38% too small, and those of square-planar gold(III) up to 1.9 mm/s off, most of all where the measured one is near zero.", "At Y1, Y2, Y3, Y4 and Ga, a coarser mesh of k-points may change the gradient by up to a quarter, or by 0.04 × 10²¹ V/m² where it is small."]}, "run_times": {"this_property": ["r²SCAN single point with electric field gradients (8 atoms, 2,080 k-points): 4.2 min on 4 vCPUs (Intel Xeon).", "r²SCAN single point with electric field gradients on a coarser k-mesh as a check (8 atoms, 960 k-points): 3.5 min on 4 vCPUs (Intel Xeon).", "r²SCAN single point (8 atoms, 480 k-points): 54 s on 4 vCPUs (AMD EPYC).", "Together these used 34 vCPU-minutes."]}}